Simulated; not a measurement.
{"formula": "Sr2BiSbS5", "space_group": "Cmc2_1", "property": "orbital make-up of the electronic states", "method": {"name": "r²SCAN+rVV10, with Löwdin's projections of the states", "program": "our DFT code", "known_error": "In our tests on 61 crystals, our DFT code and VASP agreed within 0.05 eV on a centre and 1 point on a share nine times in ten, but another choice of orbitals often changes a share by 10 to 60% of itself, and typically moves a centre by 0.1 eV, or by 0.3 for an early metal's d and 0.7 for a metal's p."}, "notes": ["Our DFT code projects the states on free atoms' orbitals, made orthogonal by Löwdin's method, and our own script averages over energy, so counts and shares are approximate.", "A shell's centre is the mean energy of the middle 80% of its filled states, over all its element's atoms, and its marks are the means around their 10% and 90% points. Its count includes its share of the bonds, so a formally empty shell has one too.", "Energies are from the valence-band top, and states are counted down to −17 eV. A shell may have gaps between its marks, so its centre is a mean and needn't be a level. Weight in a distant band can pull a mark far out, and the centre too.", "The shares of the highest filled and the lowest empty state are means over any states that are degenerate with them. Those within 0.3 eV can differ, since a flatter band nearby can outweigh that state.", "The rest of the states lies in shells that aren't named, such as most elements' outer s, or in no orbital, as between the atoms. Most metals' empty p shells aren't projected on, so their neighbours' counts and shares take in part of that weight.", "The empty d shell of Sr is projected on for the shares, and not for the counts.", "The d shell of Sr is wide enough to take in part of the neighbours' states, so its weight in the filled states can be too high.", "These states are calculated without spin–orbit coupling, which would split Bi 6p and Sb 5p, and could mix or swap the make-up of the band edges.", "The remaining notes are on the crystal's structure and ground state.", "Without spin–orbit coupling, the gap in r²SCAN+rVV10 of a compound of Pb, Bi or Po can be far wider than the real one, as it is in PbTe and Bi₂Te₃.", "With spin–orbit coupling a gap in r²SCAN+rVV10 is usually too narrow, so it needn't be nearer the real one than the gap without."], "values": {"filled_shells": {"Bi 6s": {"electrons_per_atom": 2.0, "centre_eV": -11.12, "lower_mark_eV": -14.6, "upper_mark_eV": -3.8}, "Bi 6p": {"electrons_per_atom": 2.2, "centre_eV": null, "lower_mark_eV": null, "upper_mark_eV": -3.2}, "Sb 5s": {"electrons_per_atom": 1.9, "centre_eV": -8.86, "lower_mark_eV": -14.4, "upper_mark_eV": -0.9}, "Sb 5p": {"electrons_per_atom": 2.4, "centre_eV": null, "lower_mark_eV": null, "upper_mark_eV": -2.6}, "S 3p": {"electrons_per_atom": 4.9, "centre_eV": -3.33, "lower_mark_eV": -5.6, "upper_mark_eV": -1.8}}, "shares_within_0.3_eV_of_the_valence_band_top_percent": {"S 3p": 70, "Sb 5s": 15, "Sb 5p": 5, "Bi 6p": 3, "Sr 4d": 2, "Bi 6s": 1, "the rest": 4}, "shares_within_0.3_eV_of_the_conduction_band_bottom_percent": {"Bi 6p": 29, "Sb 5p": 24, "S 3p": 17, "Sr 4d": 13, "Sb 5s": 1, "the rest": 15}, "shares_of_the_highest_filled_state_percent": {"S 3p": 72, "Sb 5s": 14, "Sb 5p": 5, "Bi 6p": 3, "Sr 4d": 1, "Bi 6s": 1, "the rest": 4}, "shares_of_the_lowest_empty_state_percent": {"Bi 6p": 43, "Sb 5p": 18, "S 3p": 11, "Sr 4d": 9, "Sb 5s": 2, "the rest": 16}}, "structure": {"cell": {"a": 4.147, "b": 17.727, "c": 12.63}, "sites": [["Sr", "4a", 0, 0.1025, 0], ["Sr", "4a", 0, 0.1311, 0.3708], ["Bi", "4a", 0, 0.2191, 0.6499], ["Sb", "4a", 0, 0.4588, 0.223], ["S", "4a", 0, 0.0639, 0.5995], ["S", "4a", 0, 0.2718, 1.0013], ["S", "4a", 0, 0.3262, 0.3035], ["S", "4a", 0, 0.3697, 0.6827], ["S", "4a", 0, 0.4937, 0.9157]], "relaxed_in": "r²SCAN+rVV10", "starting_structure": "a calculated one from the Alexandria database"}, "ground_state": {"method": "r²SCAN+rVV10", "program": "our DFT code", "energy_above_hull_meV_per_atom": 102, "magnetic_order": "none"}, "notes_on_the_results": {"notes": ["Part of Bi 6p lies far down, among the s bands, which pull its lower mark down to −13.2 eV, and can pull its centre too, which comes out at −5.52 eV, so neither is given as a value.", "Part of Sb 5p lies far down, among the s bands, which pull its lower mark down to −13.3 eV, and can pull its centre too, which comes out at −5.62 eV, so neither is given as a value.", "The remaining notes are on the crystal's structure and ground state.", "Spin–orbit coupling takes the ground state's density of states at the Fermi level from 0.00 to 0.02 per eV per atom."]}, "run_times": {"this_property": ["Our DFT code, r²SCAN+rVV10 single point with density of states, 2 runs (18 atoms, 147 k-points, 980-point k-mesh for the density of states): 1.9 to 2.5 min each on 16 vCPUs (AMD EPYC).", "Of these, the runs added for the analysis of the shells (methods run: r²SCAN+rVV10) used 40 vCPU-minutes.", "Of these, the runs added for the analysis of the band edges (methods run: r²SCAN+rVV10) used 30 vCPU-minutes.", "A calculation may also rest on runs that weren't added for it."]}}